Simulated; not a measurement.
{"formula": "Cd4SiS6", "space_group": "Cc", "property": "refractive index and optical absorption", "method": {"name": "r²SCAN by independent particles, moved to HSE06's gap, without excitons, local fields, phonons or spin–orbit coupling", "program": "dft", "known_error": "In our tests on 54 crystals with direct gaps over 1.2 eV, it missed the refractive index measured below the gap by 3% on average, while Abbe numbers were about a quarter too high, and absorption near the edge was often only half the measured."}, "notes": ["The onsets share the error of HSE06's gap. In our tests on 150 semiconductors to which it gave 1 to 4 eV, HSE06 missed the measured gap by 0.3 eV on average, and was up to about 1 eV too narrow in ionic ones.", "The remaining notes are on the crystal's structure and ground state.", "The gap in r²SCAN is typically 20 to 30% too narrow, by our tests."], "structure": {"cell": {"a": 12.432, "b": 7.097, "c": 12.457, "beta": 110.54}, "sites": [["Cd", "4a", 0, 0.0774, 0], ["Cd", "4a", 0.1319, 0.3023, 0.3446], ["Cd", "4a", 0.3167, 0.3879, 0.6926], ["Cd", "4a", 0.3441, 0.1056, 0.0043], ["Si", "4a", 0.0674, 0.23, 0.7549], ["S", "4a", 0.1116, 0.4719, 0.6768], ["S", "4a", 0.1373, 0.0131, 0.2068], ["S", "4a", 0.1405, 0.2703, 0.9354], ["S", "4a", 0.3222, 0.2485, 0.507], ["S", "4a", 0.3863, 0.2617, 0.2031], ["S", "4a", 0.4485, 0.2707, 0.8862]], "relaxed_in": "r²SCAN", "starting_structure": "a measured one from the Crystallography Open Database"}, "values": {"refractive_index_at_long_wavelengths": 2.31, "electronic_permittivity": 5.32, "refractive_index_at_589_nm": 2.43, "refractive_index_at_589_nm_by_polarisation": {"along b": 2.42, "at 35° from c": 2.43, "at 55° from a": 2.44}, "birefringence_at_long_wavelengths": 0.019, "birefringence_at_589_nm": 0.021, "abbe_number": null, "onset_of_direct_absorption_at_1_per_μm_eV": 2.79, "onset_above_band_gap_eV": 0.24, "onset_of_direct_absorption_at_10_per_μm_eV": 4.07, "direct_absorption_at_589_nm_per_μm": 0, "efficiency_of_an_ideal_solar_cell_0.5_μm_thick_by_direct_absorption_percent": 7.5}, "ground_state": {"method": "r²SCAN", "program": "dft", "energy_above_hull_meV_per_atom": 0, "magnetic_order": "none"}, "notes_on_the_results": {"notes": ["Every transition is moved up by 0.58 eV, which makes the least direct gap 2.55 eV, as in HSE06. That is also its band gap.", "The transition across r²SCAN's least direct gap, at Γ, is weak: its Kane energy 2|p|²/m is 0.30 eV, as a mean over polarisations. The first transition at that point whose mean Kane energy is 1 eV or more lies 0.19 eV higher.", "The polarisations' onsets lie close together: their spread, from where one reaches 1 per μm to where all do, is 0.07 eV.", "Up to 10 eV, the mean ε₂, smoothed, has peaks of 8.5 at 5.7 eV and 7.6 at 7.6 eV.", "The mean index rises by 0.1215 from 656 to 486 nm, for an Abbe number of 11.8, which doesn't count, since the crystal absorbs at or near those wavelengths.", "Sunlight (AM1.5G) offers 5.6 mA/cm² above the band gap of 2.55 eV, of which a film 500 nm thick on a mirror, with no reflection at its front, absorbs 3.7. With only the radiative loss of a perfect absorber with that gap, a film's efficiency would be 7.5%."]}, "run_times": {"this_property": ["HSE06 single point with band energies (22 atoms, 24 k-points, bands at 3 k-points): 41 s on 32 vCPUs (AMD EPYC).", "r²SCAN single point with independent-particle optics, 2 runs (22 atoms, 32 k-points): 57 s (1 k-point for the optics, 38 empty bands) and 38 min (95 empty bands) on 4 vCPUs (AMD EPYC).", "Together these used 3.0 vCPU-hours."]}}